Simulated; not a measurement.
{"material": "amorphous Ti₀.₈Nd₀.₂O₁.₉ on GaN", "family": "amorphous insulators on GaN and silicon carbide", "design": {"channel": "GaN", "host": "Ti", "guest": "Nd", "share": 0.2, "nitrogen": 0}, "what": "one periodic stack of amorphous Ti₀.₈Nd₀.₂O₁.₉ and GaN(0001), with two interfaces", "formula": "Ga120Nd8Ti32H18N120O85", "method": "Quenched from the melt with the learned potential PET-MAD, and partly relaxed in r²SCAN (our DFT code) with the channel's inner planes held. The barriers use this stack's line-up, HSE06 edges for the channel, and dielectric-dependent PBE0 edges for the vibrating glass. The channel is two mirrored halves, whose backs are capped with hydrogen and face each other across a gap.", "check_against_measurements": {"summary": "Barriers for holes were compared with 18 photoemission values from three groups, mostly of simple oxides on GaN. A change of insulator within one group's values was 0.63 eV off, against 1.03 eV for predicting no change, but among the metal oxides alone it was hardly better than predicting no change. Barriers for electrons failed the same check (1.6 eV off, no better than no change), and oxynitrides, the interface's own dipole and the other properties are unchecked.", "properties": {"barrier for holes": {"bar": "missed, with an error in a change of 0.63 eV, where 0.5 was allowed and predicting no change gives 1.03", "least_change_taken_as_resolved": "0.65 eV"}}, "failed": {"barrier for electrons": "an error in a change of 1.63 eV, against a bar of 0.50 and 1.60 for predicting no change"}}, "known_limit": "Against 12 measured cases on GaN and SiC, ten of this method's conduction edges were within about 0.8 eV, as often high as low. MgO's was about 3 eV too low, and that of an oxide of Al and Ti 1.5 eV too high. So a change in the barrier for electrons between insulators was no better than predicting none. Where our DFT code holds a lanthanide's 4f shell in the core, it uses pslibrary's PAW files with an added f projector. That projector was set by agreement with VASP, so a repeat in VASP isn't wholly independent.", "caveats": ["The learned potential treated Nd as La. DFT has Nd with its 4f shell in the core, so the edges leave out any 4f levels.", "By our own rule, a cell is partly crystallised if its cations' strongest Bragg peak is over half a perfect crystal's. Glassy ones have 0.15 to 0.4 of it, and some lie between.", "The hybrid's gaps of these glasses can miss those of real films by about 2 eV either way. Silica's is 9.9 eV against a measured 8.9 (Afanas'ev and Stesmans, 2000), and MgO's barriers on GaN are 2.3 eV for holes and 0.1 for electrons, against a measured 1.2 and 2.8 (Supardan and colleagues, 2019)."], "against_photoemission": "This very pair wasn't compared. In the check's TiO₂ on GaN, the insulator's conduction edge over the channel's valence edge is 0.53 eV above one group's measured value, and the barrier for holes is 0.34 eV above one group's measured value. This design may miss by another amount.", "quench_ps": 13.8, "partly_crystallised": false, "strongest_bragg_peak_of_the_cations": 0.281, "barriers_ev": {"electrons": 0.651, "holes": 0.965}, "r2scan_gap_at_one_k_point_ev": 2.418, "largest_force_left_ev_angstrom": 0.344, "structure_from_learned_potential": {"lattice_angstrom": [[9.567, 5.524, 0.0], [-9.567, 5.524, 0.0], [0.0, 0.0, 46.191]], "sites_fractional": [["Ga", 0.9989, 0.499, 0.6072], ["Ga", 0.1629, 0.8304, 0.6094], ["Ga", 0.9994, 0.002, 0.6056], ["Ga", 0.1658, 0.3333, 0.6064], ["Ga", 0.3281, 0.6641, 0.6053], ["Ga", 0.3326, 0.1714, 0.608], ["Ga", 0.5009, 0.5027, 0.6063], ["Ga", 0.6601, 0.8321, 0.6047], ["Ga", 0.5001, 0.0021, 0.6051], ["Ga", 0.6693, 0.3352, 0.6091], ["Ga", 0.8302, 0.6744, 0.6096], ["Ga", 0.8324, 0.166, 0.6079], ["N", 0.1625, 0.6662, 0.5931], ["N", 0.329, 0.0009, 0.5949], ["N", 0.1675, 0.1687, 0.5927], ["N", 0.3326, 0.5002, 0.5927], ["N", 0.4932, 0.8322, 0.5918], ["N", 0.5033, 0.3348, 0.594], ["N", 0.6651, 0.6674, 0.5925], ["N", 0.8295, 0.9991, 0.5931], ["N", 0.6685, 0.1695, 0.5934], ["N", 0.8333, 0.5063, 0.5956], ["N", 0.9996, 0.8343, 0.5943], ["N", 0.9983, 0.3316, 0.593], ["Ga", 0.1659, 0.6668, 0.5511], ["Ga", 0.3318, 0.9998, 0.5519], ["Ga", 0.1674, 0.1673, 0.5509], ["Ga", 0.3334, 0.5, 0.5508], ["Ga", 0.499, 0.833, 0.5502], ["Ga", 0.5008, 0.3332, 0.5516], ["Ga", 0.6669, 0.6664, 0.5508], ["Ga", 0.8329, 0.0005, 0.551], ["Ga", 0.6676, 0.1677, 0.5513], ["Ga", 0.833, 0.5011, 0.5523], ["Ga", 0.9999, 0.8328, 0.5518], ["Ga", 0.9998, 0.3329, 0.5511], ["N", 0.0, 0.5, 0.5373], ["N", 0.1667, 0.8333, 0.5373], ["N", 0.0, 0.0, 0.5373], ["N", 0.1667, 0.3333, 0.5373], ["N", 0.3333, 0.6667, 0.5373], ["N", 0.3333, 0.1667, 0.5373], ["N", 0.5, 0.5, 0.5373], ["N", 0.6667, 0.8333, 0.5373], ["N", 0.5, 0.0, 0.5373], ["N", 0.6667, 0.3333, 0.5373], ["N", 0.8333, 0.6667, 0.5373], ["N", 0.8333, 0.1667, 0.5373], ["Ga", 0.0, 0.5, 0.495], ["Ga", 0.1667, 0.8333, 0.495], ["Ga", 0.0, 0.0, 0.495], ["Ga", 0.1667, 0.3333, 0.495], ["Ga", 0.3333, 0.6667, 0.495], ["Ga", 0.3333, 0.1667, 0.495], ["Ga", 0.5, 0.5, 0.495], ["Ga", 0.6667, 0.8333, 0.495], ["Ga", 0.5, 0.0, 0.495], ["Ga", 0.6667, 0.3333, 0.495], ["Ga", 0.8333, 0.6667, 0.495], ["Ga", 0.8333, 0.1667, 0.495], ["N", 0.1667, 0.6667, 0.4811], ["N", 0.3333, 1.0, 0.4811], ["N", 0.1667, 0.1667, 0.4811], ["N", 0.3333, 0.5, 0.4811], ["N", 0.5, 0.8333, 0.4811], ["N", 0.5, 0.3333, 0.4811], ["N", 0.6667, 0.6667, 0.4811], ["N", 0.8333, 1.0, 0.4811], ["N", 0.6667, 0.1667, 0.4811], ["N", 0.8333, 0.5, 0.4811], ["N", 0.0, 0.8333, 0.4811], ["N", 1.0, 0.3333, 0.4811], ["Ga", 0.1667, 0.6667, 0.4387], ["Ga", 0.3333, 1.0, 0.4387], ["Ga", 0.1667, 0.1667, 0.4387], ["Ga", 0.3333, 0.5, 0.4387], ["Ga", 0.5, 0.8333, 0.4387], ["Ga", 0.5, 0.3333, 0.4387], ["Ga", 0.6667, 0.6667, 0.4387], ["Ga", 0.8333, 1.0, 0.4387], ["Ga", 0.6667, 0.1667, 0.4387], ["Ga", 0.8333, 0.5, 0.4387], ["Ga", 0.0, 0.8333, 0.4387], ["Ga", 1.0, 0.3333, 0.4387], ["N", 0.0, 0.5, 0.4249], ["N", 0.1667, 0.8333, 0.4249], ["N", 0.0, 0.0, 0.4249], ["N", 0.1667, 0.3333, 0.4249], ["N", 0.3333, 0.6667, 0.4249], ["N", 0.3333, 0.1667, 0.4249], ["N", 0.5, 0.5, 0.4249], ["N", 0.6667, 0.8333, 0.4249], ["N", 0.5, 0.0, 0.4249], ["N", 0.6667, 0.3333, 0.4249], ["N", 0.8333, 0.6667, 0.4249], ["N", 0.8333, 0.1667, 0.4249], ["Ga", 0.0, 0.5, 0.3825], ["Ga", 0.1667, 0.8333, 0.3825], ["Ga", 0.0, 0.0, 0.3825], ["Ga", 0.1667, 0.3333, 0.3825], ["Ga", 0.3333, 0.6667, 0.3825], ["Ga", 0.3333, 0.1667, 0.3825], ["Ga", 0.5, 0.5, 0.3825], ["Ga", 0.6667, 0.8333, 0.3825], ["Ga", 0.5, 0.0, 0.3825], ["Ga", 0.6667, 0.3333, 0.3825], ["Ga", 0.8333, 0.6667, 0.3825], ["Ga", 0.8333, 0.1667, 0.3825], ["N", 0.1667, 0.6667, 0.3687], ["N", 0.3333, 1.0, 0.3687], ["N", 0.1667, 0.1667, 0.3687], ["N", 0.3333, 0.5, 0.3687], ["N", 0.5, 0.8333, 0.3687], ["N", 0.5, 0.3333, 0.3687], ["N", 0.6667, 0.6667, 0.3687], ["N", 0.8333, 1.0, 0.3687], ["N", 0.6667, 0.1667, 0.3687], ["N", 0.8333, 0.5, 0.3687], ["N", 0.0, 0.8333, 0.3687], ["N", 1.0, 0.3333, 0.3687], ["H", 0.3333, 1.0, 0.3466], ["H", 0.1667, 0.1667, 0.3466], ["H", 0.3333, 0.5, 0.3466], ["H", 0.5, 0.8333, 0.3466], ["H", 0.6667, 0.6667, 0.3466], ["H", 0.6667, 0.1667, 0.3466], ["H", 0.8333, 0.5, 0.3466], ["H", 0.0, 0.8333, 0.3466], ["H", 1.0, 0.3333, 0.3466], ["Ga", 0.0019, 0.5024, 0.0019], ["Ga", 0.1635, 0.827, 0.9979], ["Ga", 0.0057, 0.0006, 0.9995], ["Ga", 0.1697, 0.3337, 0.0021], ["Ga", 0.3361, 0.6675, 0.0016], ["Ga", 0.3403, 0.1719, 0.996], ["Ga", 0.5015, 0.4996, 0.0016], ["Ga", 0.6705, 0.8357, 0.0008], ["Ga", 0.5053, 0.0, 0.0001], ["Ga", 0.672, 0.332, 0.999], ["Ga", 0.8349, 0.6678, 0.0001], ["Ga", 0.8371, 0.1672, 0.0022], ["N", 0.1684, 0.6677, 0.0144], ["N", 0.3336, 0.999, 0.0104], ["N", 0.1728, 0.1658, 0.0136], ["N", 0.3349, 0.501, 0.0151], ["N", 0.504, 0.8339, 0.0145], ["N", 0.5049, 0.3318, 0.0131], ["N", 0.6683, 0.6677, 0.0137], ["N", 0.8392, 0.0009, 0.0144], ["N", 0.6697, 0.1668, 0.0148], ["N", 0.8333, 0.5014, 0.0141], ["N", 0.0023, 0.8334, 0.0138], ["N", 0.0031, 0.3358, 0.0146], ["Ga", 0.1669, 0.6675, 0.0564], ["Ga", 0.333, 0.0002, 0.0546], ["Ga", 0.1679, 0.1658, 0.0558], ["Ga", 0.3335, 0.5003, 0.0568], ["Ga", 0.5009, 0.8338, 0.0565], ["Ga", 0.5003, 0.3319, 0.0556], ["Ga", 0.6672, 0.667, 0.0562], ["Ga", 0.8345, 0.0, 0.0564], ["Ga", 0.6669, 0.167, 0.0565], ["Ga", 0.8325, 0.4999, 0.0562], ["Ga", 0.0006, 0.8335, 0.0559], ["Ga", 0.0005, 0.3338, 0.0568], ["N", 0.0, 0.5, 0.0701], ["N", 0.1667, 0.8333, 0.0701], ["N", 0.0, 0.0, 0.0701], ["N", 0.1667, 0.3333, 0.0701], ["N", 0.3333, 0.6667, 0.0701], ["N", 0.3333, 0.1667, 0.0701], ["N", 0.5, 0.5, 0.0701], ["N", 0.6667, 0.8333, 0.0701], ["N", 0.5, 0.0, 0.0701], ["N", 0.6667, 0.3333, 0.0701], ["N", 0.8333, 0.6667, 0.0701], ["N", 0.8333, 0.1667, 0.0701], ["Ga", 0.0, 0.5, 0.1125], ["Ga", 0.1667, 0.8333, 0.1125], ["Ga", 0.0, 0.0, 0.1125], ["Ga", 0.1667, 0.3333, 0.1125], ["Ga", 0.3333, 0.6667, 0.1125], ["Ga", 0.3333, 0.1667, 0.1125], ["Ga", 0.5, 0.5, 0.1125], ["Ga", 0.6667, 0.8333, 0.1125], ["Ga", 0.5, 0.0, 0.1125], ["Ga", 0.6667, 0.3333, 0.1125], ["Ga", 0.8333, 0.6667, 0.1125], ["Ga", 0.8333, 0.1667, 0.1125], ["N", 0.1667, 0.6667, 0.1263], ["N", 0.3333, 1.0, 0.1263], ["N", 0.1667, 0.1667, 0.1263], ["N", 0.3333, 0.5, 0.1263], ["N", 0.5, 0.8333, 0.1263], ["N", 0.5, 0.3333, 0.1263], ["N", 0.6667, 0.6667, 0.1263], ["N", 0.8333, 1.0, 0.1263], ["N", 0.6667, 0.1667, 0.1263], ["N", 0.8333, 0.5, 0.1263], ["N", 0.0, 0.8333, 0.1263], ["N", 1.0, 0.3333, 0.1263], ["Ga", 0.1667, 0.6667, 0.1687], ["Ga", 0.3333, 1.0, 0.1687], ["Ga", 0.1667, 0.1667, 0.1687], ["Ga", 0.3333, 0.5, 0.1687], ["Ga", 0.5, 0.8333, 0.1687], ["Ga", 0.5, 0.3333, 0.1687], ["Ga", 0.6667, 0.6667, 0.1687], ["Ga", 0.8333, 1.0, 0.1687], ["Ga", 0.6667, 0.1667, 0.1687], ["Ga", 0.8333, 0.5, 0.1687], ["Ga", 0.0, 0.8333, 0.1687], ["Ga", 1.0, 0.3333, 0.1687], ["N", 0.0, 0.5, 0.1825], ["N", 0.1667, 0.8333, 0.1825], ["N", 0.0, 0.0, 0.1825], ["N", 0.1667, 0.3333, 0.1825], ["N", 0.3333, 0.6667, 0.1825], ["N", 0.3333, 0.1667, 0.1825], ["N", 0.5, 0.5, 0.1825], ["N", 0.6667, 0.8333, 0.1825], ["N", 0.5, 0.0, 0.1825], ["N", 0.6667, 0.3333, 0.1825], ["N", 0.8333, 0.6667, 0.1825], ["N", 0.8333, 0.1667, 0.1825], ["Ga", 0.0, 0.5, 0.2249], ["Ga", 0.1667, 0.8333, 0.2249], ["Ga", 0.0, 0.0, 0.2249], ["Ga", 0.1667, 0.3333, 0.2249], ["Ga", 0.3333, 0.6667, 0.2249], ["Ga", 0.3333, 0.1667, 0.2249], ["Ga", 0.5, 0.5, 0.2249], ["Ga", 0.6667, 0.8333, 0.2249], ["Ga", 0.5, 0.0, 0.2249], ["Ga", 0.6667, 0.3333, 0.2249], ["Ga", 0.8333, 0.6667, 0.2249], ["Ga", 0.8333, 0.1667, 0.2249], ["N", 0.1667, 0.6667, 0.2388], ["N", 0.3333, 1.0, 0.2388], ["N", 0.1667, 0.1667, 0.2388], ["N", 0.3333, 0.5, 0.2388], ["N", 0.5, 0.8333, 0.2388], ["N", 0.5, 0.3333, 0.2388], ["N", 0.6667, 0.6667, 0.2388], ["N", 0.8333, 1.0, 0.2388], ["N", 0.6667, 0.1667, 0.2388], ["N", 0.8333, 0.5, 0.2388], ["N", 0.0, 0.8333, 0.2388], ["N", 1.0, 0.3333, 0.2388], ["H", 0.3333, 1.0, 0.2608], ["H", 0.1667, 0.1667, 0.2608], ["H", 0.3333, 0.5, 0.2608], ["H", 0.5, 0.8333, 0.2608], ["H", 0.6667, 0.6667, 0.2608], ["H", 0.6667, 0.1667, 0.2608], ["H", 0.8333, 0.5, 0.2608], ["H", 0.0, 0.8333, 0.2608], ["H", 1.0, 0.3333, 0.2608], ["Ti", 0.9454, 0.1023, 0.6711], ["O", 0.3353, 0.6851, 0.9626], ["Ti", 0.4529, 0.8964, 0.8832], ["O", 0.6558, 0.6697, 0.8597], ["Ti", 0.7096, 0.7635, 0.6713], ["O", 0.6431, 0.6319, 0.7027], ["O", 0.0041, 0.3202, 0.691], ["Nd", 0.5864, 0.2936, 0.9076], ["O", 0.5509, 0.0055, 0.9616], ["O", 0.624, 0.988, 0.7714], ["O", 0.138, 0.6051, 0.6952], ["O", 0.5707, 0.7475, 0.7448], ["Ti", 0.6865, 0.0157, 0.9402], ["Ti", 0.3364, 0.3678, 0.9392], ["Ti", 0.0328, 0.2552, 0.7289], ["Ti", 0.5417, 0.647, 0.8267], ["Ti", 0.8495, 0.4598, 0.8516], ["O", 0.4877, 0.0586, 0.8169], ["Ti", 0.145, 0.0459, 0.7212], ["O", 0.9969, 0.303, 0.9166], ["O", 0.508, 0.9922, 0.6448], ["O", 0.5896, 0.9388, 0.8531], ["O", 0.8403, 0.6862, 0.9596], ["O", 0.688, 0.3189, 0.6488], ["O", 0.7043, 0.8616, 0.9605], ["O", 0.3607, 0.23, 0.7797], ["O", 0.8628, 0.461, 0.7021], ["O", 0.611, 0.9341, 0.9065], ["O", 0.8359, 0.4263, 0.8128], ["O", 0.8176, 0.9355, 0.6889], ["O", 0.1235, 0.7923, 0.9581], ["O", 0.1543, 0.5271, 0.83], ["Ti", 0.3608, 0.3695, 0.6667], ["O", 0.6898, 0.8326, 0.8135], ["Ti", 0.5034, 0.592, 0.8903], ["O", 0.3539, 0.888, 0.689], ["O", 0.1884, 0.0181, 0.873], ["O", 0.8743, 0.0118, 0.9168], ["Ti", 0.1665, 0.7905, 0.687], ["O", 0.9827, 0.5033, 0.9618], ["Nd", 0.7017, 0.6215, 0.7576], ["O", 0.4055, 0.228, 0.8423], ["O", 0.3417, 0.8674, 0.9169], ["Ti", 0.8409, 0.7508, 0.8762], ["O", 0.5985, 0.3705, 0.7531], ["O", 0.1435, 0.7982, 0.6488], ["O", 0.009, 0.9966, 0.9588], ["O", 0.4073, 0.7058, 0.8903], ["O", 0.4979, 0.5042, 0.6463], ["O", 0.4055, 0.527, 0.8554], ["Ti", 0.0275, 0.1717, 0.9356], ["Ti", 0.9856, 0.6391, 0.9347], ["O", 0.434, 0.7363, 0.8126], ["Ti", 0.4761, 0.6133, 0.7145], ["O", 0.0083, 0.4686, 0.6464], ["O", 0.0378, 0.4091, 0.7492], ["O", 0.4376, 0.4839, 0.745], ["Nd", 0.1592, 0.4294, 0.8777], ["Ti", 0.8293, 0.8261, 0.9381], ["O", 0.3524, 0.1921, 0.955], ["O", 0.9626, 0.7946, 0.9111], ["O", 0.7283, 0.1877, 0.9147], ["O", 0.8632, 0.1253, 0.7356], ["Ti", 0.4277, 0.3147, 0.7409], ["Nd", 0.5753, 0.3115, 0.8074], ["O", 0.0058, 0.0377, 0.6443], ["O", 0.6939, 0.1821, 0.6956], ["O", 0.5764, 0.5417, 0.8033], ["Ti", 0.9976, 0.5346, 0.728], ["O", 0.1438, 0.2016, 0.7517], ["Ti", 0.4541, 0.8238, 0.663], ["O", 0.315, 0.5066, 0.9187], ["Ti", 0.6992, 0.9382, 0.7444], ["Nd", 0.2087, 0.9905, 0.9243], ["O", 0.9249, 0.3495, 0.86], ["Ti", 0.352, 0.0528, 0.8467], ["Ti", 0.2637, 0.7108, 0.8224], ["O", 0.3142, 0.4932, 0.6921], ["O", 0.3133, 0.6623, 0.6463], ["Ti", 0.0526, 0.7552, 0.7691], ["O", 0.9035, 0.5798, 0.7578], ["O", 0.3289, 0.1201, 0.7241], ["O", 0.19, 0.3526, 0.6466], ["O", 0.472, 0.4793, 0.9628], ["O", 0.193, 0.0171, 0.8179], ["O", 0.8226, 0.8977, 0.7623], ["O", 0.6722, 0.3639, 0.86], ["Ti", 0.8561, 0.3358, 0.9389], ["O", 0.91, 0.9125, 0.8522], ["O", 0.5269, 0.7835, 0.6939], ["Ti", 0.6015, 0.9775, 0.8136], ["O", 0.8472, 0.171, 0.6483], ["O", 0.3035, 0.8352, 0.8523], ["O", 0.1705, 0.7413, 0.7932], ["O", 0.6156, 0.8137, 0.6437], ["O", 0.9026, 0.6479, 0.8602], ["O", 0.8565, 0.1725, 0.9617], ["Ti", 0.0923, 0.06, 0.8472], ["Ti", 0.2978, 0.685, 0.9259], ["O", 0.17, 0.3131, 0.9625], ["O", 0.7005, 0.3162, 0.96], ["O", 0.1165, 0.7385, 0.7331], ["O", 0.9048, 0.7634, 0.7941], ["O", 0.0952, 0.1594, 0.6992], ["O", 0.7773, 0.1228, 0.8191], ["O", 0.4472, 0.3441, 0.6983], ["O", 0.807, 0.719, 0.6475], ["O", 0.1078, 0.9501, 0.7591], ["O", 0.3454, 0.2069, 0.6477], ["Nd", 0.4803, 0.1457, 0.6805], ["O", 0.072, 0.2066, 0.8565], ["Ti", 0.1498, 0.4796, 0.6692], ["Ti", 0.866, 0.8994, 0.8012], ["Ti", 0.1777, 0.103, 0.7835], ["O", 0.8416, 0.4741, 0.9154], ["O", 0.7021, 0.7157, 0.9095], ["O", 0.1793, 0.2027, 0.9153], ["Ti", 0.8191, 0.3134, 0.6741], ["Nd", 0.8099, 0.0995, 0.8736], ["O", 0.4572, 0.0746, 0.8813], ["Nd", 0.9723, 0.3261, 0.8039], ["O", 0.0192, 0.0891, 0.8045], ["O", 0.4772, 0.4257, 0.905], ["O", 0.1166, 0.6154, 0.9128], ["O", 0.0932, 0.9057, 0.6971]]}, "structure_after_r2scan": {"lattice_angstrom": [[9.567, 5.524, 0.0], [-9.567, 5.524, 0.0], [0.0, 0.0, 46.191]], "sites_fractional": [["Ga", 0.9998, 0.4978, 0.608], ["Ga", 0.1615, 0.8284, 0.6096], ["Ga", 0.0001, 0.0027, 0.6055], ["Ga", 0.1668, 0.3336, 0.607], ["Ga", 0.3295, 0.6656, 0.607], ["Ga", 0.3324, 0.1715, 0.6078], ["Ga", 0.5016, 0.5024, 0.6068], ["Ga", 0.6586, 0.8307, 0.6063], ["Ga", 0.4992, 0.0006, 0.606], ["Ga", 0.6676, 0.3333, 0.6094], ["Ga", 0.8312, 0.6725, 0.609], ["Ga", 0.8316, 0.1651, 0.6083], ["N", 0.1635, 0.6651, 0.5937], ["N", 0.3286, 0.9999, 0.5953], ["N", 0.1681, 0.1696, 0.5926], ["N", 0.3337, 0.5015, 0.5934], ["N", 0.4942, 0.8321, 0.5925], ["N", 0.5034, 0.3351, 0.5939], ["N", 0.6654, 0.668, 0.5929], ["N", 0.8281, 0.9976, 0.5937], ["N", 0.6672, 0.1678, 0.5938], ["N", 0.8335, 0.5038, 0.5959], ["N", 0.9997, 0.8344, 0.5942], ["N", 0.9984, 0.3303, 0.5935], ["Ga", 0.1662, 0.6666, 0.5515], ["Ga", 0.3319, 0.9997, 0.552], ["Ga", 0.1675, 0.1677, 0.5508], ["Ga", 0.3335, 0.5004, 0.5512], ["Ga", 0.4991, 0.8329, 0.5507], ["Ga", 0.501, 0.3336, 0.5516], ["Ga", 0.6668, 0.6668, 0.5511], ["Ga", 0.8323, 0.0, 0.5513], ["Ga", 0.6673, 0.1674, 0.5515], ["Ga", 0.8332, 0.5007, 0.5524], ["Ga", 0.0, 0.8329, 0.5517], ["Ga", 0.9998, 0.3327, 0.5514], ["N", 0.0, 0.5, 0.5373], ["N", 0.1667, 0.8333, 0.5373], ["N", 0.0, 0.0, 0.5373], ["N", 0.1667, 0.3333, 0.5373], ["N", 0.3333, 0.6667, 0.5373], ["N", 0.3333, 0.1667, 0.5373], ["N", 0.5, 0.5, 0.5373], ["N", 0.6667, 0.8333, 0.5373], ["N", 0.5, 0.0, 0.5373], ["N", 0.6667, 0.3333, 0.5373], ["N", 0.8333, 0.6667, 0.5373], ["N", 0.8333, 0.1667, 0.5373], ["Ga", 0.0, 0.5, 0.495], ["Ga", 0.1667, 0.8333, 0.495], ["Ga", 0.0, 0.0, 0.495], ["Ga", 0.1667, 0.3333, 0.495], ["Ga", 0.3333, 0.6667, 0.495], ["Ga", 0.3333, 0.1667, 0.495], ["Ga", 0.5, 0.5, 0.495], ["Ga", 0.6667, 0.8333, 0.495], ["Ga", 0.5, 0.0, 0.495], ["Ga", 0.6667, 0.3333, 0.495], ["Ga", 0.8333, 0.6667, 0.495], ["Ga", 0.8333, 0.1667, 0.495], ["N", 0.1667, 0.6667, 0.4811], ["N", 0.3333, 1.0, 0.4811], ["N", 0.1667, 0.1667, 0.4811], ["N", 0.3333, 0.5, 0.4811], ["N", 0.5, 0.8333, 0.4811], ["N", 0.5, 0.3333, 0.4811], ["N", 0.6667, 0.6667, 0.4811], ["N", 0.8333, 1.0, 0.4811], ["N", 0.6667, 0.1667, 0.4811], ["N", 0.8333, 0.5, 0.4811], ["N", 0.0, 0.8333, 0.4811], ["N", 1.0, 0.3333, 0.4811], ["Ga", 0.1667, 0.6667, 0.4387], ["Ga", 0.3333, 1.0, 0.4387], ["Ga", 0.1667, 0.1667, 0.4387], ["Ga", 0.3333, 0.5, 0.4387], ["Ga", 0.5, 0.8333, 0.4387], ["Ga", 0.5, 0.3333, 0.4387], ["Ga", 0.6667, 0.6667, 0.4387], ["Ga", 0.8333, 1.0, 0.4387], ["Ga", 0.6667, 0.1667, 0.4387], ["Ga", 0.8333, 0.5, 0.4387], ["Ga", 0.0, 0.8333, 0.4387], ["Ga", 1.0, 0.3333, 0.4387], ["N", 0.0, 0.5, 0.4249], ["N", 0.1667, 0.8333, 0.4249], ["N", 0.0, 0.0, 0.4249], ["N", 0.1667, 0.3333, 0.4249], ["N", 0.3333, 0.6667, 0.4249], ["N", 0.3333, 0.1667, 0.4249], ["N", 0.5, 0.5, 0.4249], ["N", 0.6667, 0.8333, 0.4249], ["N", 0.5, 0.0, 0.4249], ["N", 0.6667, 0.3333, 0.4249], ["N", 0.8333, 0.6667, 0.4249], ["N", 0.8333, 0.1667, 0.4249], ["Ga", 0.0, 0.5, 0.3825], ["Ga", 0.1667, 0.8333, 0.3825], ["Ga", 0.0, 0.0, 0.3825], ["Ga", 0.1667, 0.3333, 0.3825], ["Ga", 0.3333, 0.6667, 0.3825], ["Ga", 0.3333, 0.1667, 0.3825], ["Ga", 0.5, 0.5, 0.3825], ["Ga", 0.6667, 0.8333, 0.3825], ["Ga", 0.5, 0.0, 0.3825], ["Ga", 0.6667, 0.3333, 0.3825], ["Ga", 0.8333, 0.6667, 0.3825], ["Ga", 0.8333, 0.1667, 0.3825], ["N", 0.1667, 0.6667, 0.3687], ["N", 0.3333, 1.0, 0.3687], ["N", 0.1667, 0.1667, 0.3687], ["N", 0.3333, 0.5, 0.3687], ["N", 0.5, 0.8333, 0.3687], ["N", 0.5, 0.3333, 0.3687], ["N", 0.6667, 0.6667, 0.3687], ["N", 0.8333, 1.0, 0.3687], ["N", 0.6667, 0.1667, 0.3687], ["N", 0.8333, 0.5, 0.3687], ["N", 0.0, 0.8333, 0.3687], ["N", 1.0, 0.3333, 0.3687], ["H", 0.3333, 1.0, 0.3466], ["H", 0.1667, 0.1667, 0.3466], ["H", 0.3333, 0.5, 0.3466], ["H", 0.5, 0.8333, 0.3466], ["H", 0.6667, 0.6667, 0.3466], ["H", 0.6667, 0.1667, 0.3466], ["H", 0.8333, 0.5, 0.3466], ["H", 0.0, 0.8333, 0.3466], ["H", 1.0, 0.3333, 0.3466], ["Ga", 0.0001, 0.5014, 0.0011], ["Ga", 0.1617, 0.8266, 0.9976], ["Ga", 0.0045, 0.0002, 0.9995], ["Ga", 0.1685, 0.333, 0.0016], ["Ga", 0.3342, 0.6665, 0.0007], ["Ga", 0.3403, 0.1706, 0.995], ["Ga", 0.4986, 0.498, 0.001], ["Ga", 0.669, 0.8353, 0.0011], ["Ga", 0.5047, 0.9996, 0.9996], ["Ga", 0.6714, 0.3314, 0.9988], ["Ga", 0.8328, 0.6666, 0.0006], ["Ga", 0.8359, 0.1669, 0.0017], ["N", 0.1669, 0.667, 0.0139], ["N", 0.3328, 0.9982, 0.0102], ["N", 0.1732, 0.1657, 0.013], ["N", 0.3331, 0.5003, 0.0148], ["N", 0.5017, 0.8327, 0.0142], ["N", 0.5036, 0.331, 0.0127], ["N", 0.6655, 0.6662, 0.0137], ["N", 0.8384, 0.0011, 0.0144], ["N", 0.6689, 0.166, 0.0146], ["N", 0.8326, 0.5005, 0.0141], ["N", 0.0011, 0.8329, 0.0138], ["N", 0.0021, 0.3355, 0.0142], ["Ga", 0.1667, 0.6673, 0.0561], ["Ga", 0.3328, 0.0001, 0.0544], ["Ga", 0.1682, 0.1659, 0.0555], ["Ga", 0.3332, 0.5003, 0.0565], ["Ga", 0.5003, 0.8335, 0.0563], ["Ga", 0.5001, 0.3318, 0.0553], ["Ga", 0.6665, 0.6665, 0.0562], ["Ga", 0.8345, 0.0003, 0.0564], ["Ga", 0.6668, 0.1668, 0.0563], ["Ga", 0.8325, 0.4997, 0.0562], ["Ga", 0.0006, 0.8336, 0.0559], ["Ga", 0.0004, 0.3339, 0.0565], ["N", 0.0, 0.5, 0.0701], ["N", 0.1667, 0.8333, 0.0701], ["N", 0.0, 0.0, 0.0701], ["N", 0.1667, 0.3333, 0.0701], ["N", 0.3333, 0.6667, 0.0701], ["N", 0.3333, 0.1667, 0.0701], ["N", 0.5, 0.5, 0.0701], ["N", 0.6667, 0.8333, 0.0701], ["N", 0.5, 0.0, 0.0701], ["N", 0.6667, 0.3333, 0.0701], ["N", 0.8333, 0.6667, 0.0701], ["N", 0.8333, 0.1667, 0.0701], ["Ga", 0.0, 0.5, 0.1125], ["Ga", 0.1667, 0.8333, 0.1125], ["Ga", 0.0, 0.0, 0.1125], ["Ga", 0.1667, 0.3333, 0.1125], ["Ga", 0.3333, 0.6667, 0.1125], ["Ga", 0.3333, 0.1667, 0.1125], ["Ga", 0.5, 0.5, 0.1125], ["Ga", 0.6667, 0.8333, 0.1125], ["Ga", 0.5, 0.0, 0.1125], ["Ga", 0.6667, 0.3333, 0.1125], ["Ga", 0.8333, 0.6667, 0.1125], ["Ga", 0.8333, 0.1667, 0.1125], ["N", 0.1667, 0.6667, 0.1263], ["N", 0.3333, 1.0, 0.1263], ["N", 0.1667, 0.1667, 0.1263], ["N", 0.3333, 0.5, 0.1263], ["N", 0.5, 0.8333, 0.1263], ["N", 0.5, 0.3333, 0.1263], ["N", 0.6667, 0.6667, 0.1263], ["N", 0.8333, 1.0, 0.1263], ["N", 0.6667, 0.1667, 0.1263], ["N", 0.8333, 0.5, 0.1263], ["N", 0.0, 0.8333, 0.1263], ["N", 1.0, 0.3333, 0.1263], ["Ga", 0.1667, 0.6667, 0.1687], ["Ga", 0.3333, 1.0, 0.1687], ["Ga", 0.1667, 0.1667, 0.1687], ["Ga", 0.3333, 0.5, 0.1687], ["Ga", 0.5, 0.8333, 0.1687], ["Ga", 0.5, 0.3333, 0.1687], ["Ga", 0.6667, 0.6667, 0.1687], ["Ga", 0.8333, 1.0, 0.1687], ["Ga", 0.6667, 0.1667, 0.1687], ["Ga", 0.8333, 0.5, 0.1687], ["Ga", 0.0, 0.8333, 0.1687], ["Ga", 1.0, 0.3333, 0.1687], ["N", 0.0, 0.5, 0.1825], ["N", 0.1667, 0.8333, 0.1825], ["N", 0.0, 0.0, 0.1825], ["N", 0.1667, 0.3333, 0.1825], ["N", 0.3333, 0.6667, 0.1825], ["N", 0.3333, 0.1667, 0.1825], ["N", 0.5, 0.5, 0.1825], ["N", 0.6667, 0.8333, 0.1825], ["N", 0.5, 0.0, 0.1825], ["N", 0.6667, 0.3333, 0.1825], ["N", 0.8333, 0.6667, 0.1825], ["N", 0.8333, 0.1667, 0.1825], ["Ga", 0.0, 0.5, 0.2249], ["Ga", 0.1667, 0.8333, 0.2249], ["Ga", 0.0, 0.0, 0.2249], ["Ga", 0.1667, 0.3333, 0.2249], ["Ga", 0.3333, 0.6667, 0.2249], ["Ga", 0.3333, 0.1667, 0.2249], ["Ga", 0.5, 0.5, 0.2249], ["Ga", 0.6667, 0.8333, 0.2249], ["Ga", 0.5, 0.0, 0.2249], ["Ga", 0.6667, 0.3333, 0.2249], ["Ga", 0.8333, 0.6667, 0.2249], ["Ga", 0.8333, 0.1667, 0.2249], ["N", 0.1667, 0.6667, 0.2388], ["N", 0.3333, 1.0, 0.2388], ["N", 0.1667, 0.1667, 0.2388], ["N", 0.3333, 0.5, 0.2388], ["N", 0.5, 0.8333, 0.2388], ["N", 0.5, 0.3333, 0.2388], ["N", 0.6667, 0.6667, 0.2388], ["N", 0.8333, 1.0, 0.2388], ["N", 0.6667, 0.1667, 0.2388], ["N", 0.8333, 0.5, 0.2388], ["N", 0.0, 0.8333, 0.2388], ["N", 1.0, 0.3333, 0.2388], ["H", 0.3333, 1.0, 0.2608], ["H", 0.1667, 0.1667, 0.2608], ["H", 0.3333, 0.5, 0.2608], ["H", 0.5, 0.8333, 0.2608], ["H", 0.6667, 0.6667, 0.2608], ["H", 0.6667, 0.1667, 0.2608], ["H", 0.8333, 0.5, 0.2608], ["H", 0.0, 0.8333, 0.2608], ["H", 1.0, 0.3333, 0.2608], ["Ti", 0.9408, 0.0959, 0.671], ["O", 0.3276, 0.6745, 0.9616], ["Ti", 0.4485, 0.902, 0.884], ["O", 0.6388, 0.6721, 0.8605], ["Ti", 0.7086, 0.749, 0.6706], ["O", 0.6342, 0.6359, 0.7048], ["O", 0.9914, 0.3057, 0.6915], ["Nd", 0.5673, 0.2804, 0.9155], ["O", 0.5483, 0.0044, 0.9611], ["O", 0.5947, 0.9718, 0.7707], ["O", 0.1346, 0.5947, 0.6971], ["O", 0.5372, 0.7186, 0.7504], ["Ti", 0.6841, 0.0138, 0.9394], ["Ti", 0.3275, 0.3675, 0.9377], ["Ti", 0.0017, 0.2215, 0.7309], ["Ti", 0.5324, 0.6559, 0.8269], ["Ti", 0.8157, 0.4508, 0.8606], ["O", 0.4829, 0.0849, 0.8184], ["Ti", 0.1322, 0.0324, 0.7228], ["O", 0.9915, 0.3023, 0.9157], ["O", 0.4985, 0.9865, 0.6458], ["O", 0.5883, 0.9632, 0.852], ["O", 0.832, 0.6818, 0.9605], ["O", 0.6765, 0.3104, 0.6492], ["O", 0.7001, 0.862, 0.9611], ["O", 0.342, 0.2269, 0.7803], ["O", 0.8523, 0.4482, 0.7033], ["O", 0.6066, 0.9333, 0.9054], ["O", 0.7928, 0.4419, 0.8205], ["O", 0.8187, 0.9224, 0.6856], ["O", 0.1185, 0.791, 0.9578], ["O", 0.1376, 0.5316, 0.8313], ["Ti", 0.3678, 0.3726, 0.6673], ["O", 0.6854, 0.8371, 0.8138], ["Ti", 0.4849, 0.5822, 0.8894], ["O", 0.3391, 0.8832, 0.6898], ["O", 0.1647, 0.0004, 0.8737], ["O", 0.8639, 0.0136, 0.9175], ["Ti", 0.1519, 0.7774, 0.6868], ["O", 0.9759, 0.5014, 0.9611], ["Nd", 0.6768, 0.608, 0.7577], ["O", 0.3675, 0.2254, 0.8457], ["O", 0.3344, 0.8648, 0.9177], ["Ti", 0.8217, 0.7509, 0.8788], ["O", 0.5931, 0.3659, 0.7567], ["O", 0.1326, 0.7877, 0.6486], ["O", 0.0044, 0.9952, 0.9588], ["O", 0.3979, 0.7086, 0.8894], ["O", 0.5064, 0.509, 0.6471], ["O", 0.3893, 0.5209, 0.8551], ["Ti", 0.0208, 0.168, 0.9355], ["Ti", 0.981, 0.6404, 0.9345], ["O", 0.4197, 0.7316, 0.8141], ["Ti", 0.4653, 0.6155, 0.7168], ["O", 0.0084, 0.4657, 0.6471], ["O", 0.02, 0.3816, 0.7502], ["O", 0.4251, 0.4662, 0.7434], ["Nd", 0.144, 0.4238, 0.8755], ["Ti", 0.8239, 0.8224, 0.9394], ["O", 0.3541, 0.1846, 0.9535], ["O", 0.9555, 0.7962, 0.9129], ["O", 0.7216, 0.1857, 0.9145], ["O", 0.8262, 0.0954, 0.7322], ["Ti", 0.4237, 0.3027, 0.7426], ["Nd", 0.5477, 0.3267, 0.8142], ["O", 0.0134, 0.0458, 0.6439], ["O", 0.6711, 0.1706, 0.6959], ["O", 0.5591, 0.5461, 0.8027], ["Ti", 0.9879, 0.514, 0.7288], ["O", 0.1015, 0.1597, 0.7533], ["Ti", 0.4543, 0.827, 0.6663], ["O", 0.3017, 0.5003, 0.9161], ["Ti", 0.6536, 0.9133, 0.7423], ["Nd", 0.1986, 0.9852, 0.9235], ["O", 0.9071, 0.3493, 0.8606], ["Ti", 0.3342, 0.0557, 0.85], ["Ti", 0.2557, 0.7147, 0.8239], ["O", 0.3153, 0.4939, 0.6919], ["O", 0.3206, 0.6714, 0.6479], ["Ti", 0.0341, 0.7331, 0.7704], ["O", 0.9132, 0.5366, 0.7659], ["O", 0.318, 0.1136, 0.7243], ["O", 0.193, 0.3544, 0.6471], ["O", 0.4608, 0.473, 0.9624], ["O", 0.1801, 0.0044, 0.8196], ["O", 0.7912, 0.8754, 0.7574], ["O", 0.6367, 0.3494, 0.8669], ["Ti", 0.855, 0.3353, 0.937], ["O", 0.8895, 0.9178, 0.8585], ["O", 0.5279, 0.8074, 0.7015], ["Ti", 0.599, 0.0105, 0.8131], ["O", 0.8364, 0.1637, 0.6489], ["O", 0.3008, 0.8437, 0.8529], ["O", 0.166, 0.7411, 0.7934], ["O", 0.6106, 0.806, 0.6459], ["O", 0.8806, 0.6439, 0.8638], ["O", 0.8532, 0.1738, 0.9613], ["Ti", 0.0691, 0.0489, 0.8481], ["Ti", 0.2886, 0.6821, 0.9249], ["O", 0.1631, 0.3111, 0.962], ["O", 0.6954, 0.3162, 0.9598], ["O", 0.0775, 0.715, 0.7325], ["O", 0.8785, 0.7425, 0.7895], ["O", 0.0817, 0.1474, 0.7007], ["O", 0.7724, 0.1526, 0.8146], ["O", 0.4488, 0.3366, 0.6979], ["O", 0.8097, 0.7084, 0.6475], ["O", 0.1046, 0.9339, 0.7602], ["O", 0.3466, 0.2092, 0.6472], ["Nd", 0.461, 0.1353, 0.6804], ["O", 0.057, 0.199, 0.8583], ["Ti", 0.1368, 0.4624, 0.6714], ["Ti", 0.8445, 0.8882, 0.795], ["Ti", 0.1636, 0.0836, 0.7855], ["O", 0.8334, 0.4689, 0.9139], ["O", 0.6925, 0.7134, 0.9112], ["O", 0.1727, 0.1949, 0.9157], ["Ti", 0.8001, 0.2977, 0.6748], ["Nd", 0.8084, 0.1039, 0.8734], ["O", 0.4343, 0.0744, 0.8855], ["Nd", 0.9408, 0.3831, 0.8022], ["O", 0.9988, 0.0592, 0.8061], ["O", 0.4681, 0.4206, 0.9054], ["O", 0.1067, 0.6157, 0.9118], ["O", 0.0849, 0.8966, 0.6974]]}, "definitions": "The barrier for holes is the channel's valence edge less the insulator's, and that for electrons is the insulator's conduction edge less the channel's. By our own rule, the glass's valence edge passes over one filled level for every 20 anions, which in oxides usually puts it 0.2 to 0.7 eV under the highest, and with nitrogen can put it further. Its conduction edge passes over up to as many empty levels that are spread over fewer than ten atoms.", "run_times": ["r²SCAN and HSE06 on the channel's crystal in our DFT code (4 atoms): 11 s on 16 vCPUs (Intel Xeon).", "melt, quench and vibrations of the glass with PET-MAD, 6 runs (116 atoms): 944 to 1,471 s each on 4 vCPUs (Intel Xeon).", "r²SCAN relaxation of the glass in our DFT code, 6 runs (116 atoms): 334 to 1,720 s each on 16 vCPUs (AMD EPYC, Intel Xeon).", "levels of the glass in our DFT code, once with HSE06 and twice with dielectric-dependent PBE0, 6 runs (116 atoms): 330 to 519 s each on 16 vCPUs (AMD EPYC).", "melt and quench of the insulator on the channel with PET-MAD, 10 runs (293 atoms): 988 to 1,853 s each on 16 vCPUs (AMD EPYC, Intel Xeon).", "r²SCAN relaxation of the stack in our DFT code, 10 runs (383 atoms): 652 to 1,441 s each on 16 vCPUs (AMD EPYC, Intel Xeon)."]}